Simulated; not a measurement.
{"formula": "Sc2ZrAg", "space_group": "Imm2", "property": "relaxed structure and formation energy", "method": {"name": "r²SCAN", "program": "dft", "known_error": "On alloys and other crystals with few anions or none in our tests, it missed measured formation enthalpies by 0.05 eV per atom and volumes by 1.5% on average. Its competing phases and elements may have used any of our builds. Put on one zero, their energies agreed within 0.13 meV per atom in nine of ten, but about one magnetic run in fifty ended in another state."}, "notes": ["A learned potential took the relaxation's first steps, and DFT finished it. No distortion of lower symmetry was looked for, except any that an order of spins or orbitals brings, so the crystal may be unstable against one.", "The hull is built from a list of measured and predicted phases of these elements, in the same method. Most of those were relaxed by a learned potential and then loosely by DFT, which in a few left the potential's cell as it was.", "In our tests the cohesive energies of 22 transition metals missed by 0.4 eV per atom on average, and a compound carries its elements' errors in proportion.", "The states at the Fermi level are averaged over about 0.1 eV.", "A label such as Sc1 counts that element's sites, in the structure's order.", "The formation energy is relative to hcp Sc (ferromagnetic in r²SCAN, unlike the real metal; the moments lower that metal by about 40 meV per Sc atom), ω-Zr (lower in r²SCAN than its usual form) and fcc Ag."], "values": {"formation_energy_eV_per_atom": -0.05, "energy_above_hull_meV_per_atom": 101, "cohesive_energy_eV_per_atom": 4.2, "band_gap_eV": 0.0, "states_at_fermi_level_per_eV_per_atom": 0.71, "unenhanced_sommerfeld_coefficient_mJ_per_K2_per_mol_of_atoms": 1.68, "density_g_per_cm3": 5.49, "volume_Å3_per_atom": 21.86, "magnetic_order": "none", "dimensions_of_bonding": 3, "is_polar": true, "nearest_neighbours_Å": {"Sc–Ag": 2.86, "Zr–Ag": 2.96}, "neighbours": {"Sc1": "2 Ag at 2.86 Å, 4 Zr at 3.03 Å and 6 Sc (4 at 3.37 and 2 at 3.43 Å)", "Sc2": "4 Ag at 2.99 Å, 4 Zr (2 at 3.30 and 2 at 3.42 Å) and 6 Sc (4 at 3.37 and 2 at 3.43 Å)", "Zr": "2 Ag at 2.96 Å, 8 Sc (4 at 3.03, 2 at 3.30 and 2 at 3.42 Å) and 2 Zr at 3.43 Å", "Ag": "6 Sc (2 at 2.86 and 4 at 2.99 Å) and 2 Zr at 2.96 Å"}, "shortest_distances_of_other_pairs_Å": {"Ag–Ag": 3.43}, "lowest_mixture_of_other_formulas": [{"formula": "Sc2Ag", "space_group": "Fd-3m", "share_of_atoms": 0.656, "formation_energy_eV_per_atom": -0.195, "structure_is_from": "Alexandria"}, {"formula": "ScZr8", "space_group": "P6/mmm", "share_of_atoms": 0.281, "formation_energy_eV_per_atom": -0.02, "structure_is_by_analogy": true}, {"formula": "ScAg", "space_group": "Pm-3m", "share_of_atoms": 0.062, "formation_energy_eV_per_atom": -0.266, "structure_is_from": "the Materials Project"}], "energy_above_that_mixture_meV_per_atom": 101}, "structure": {"cell": {"a": 3.43, "b": 4.894, "c": 10.416}, "sites": [["Sc", "2a", 0, 0, 0], ["Sc", "2b", 0, 0.5, 0.2218], ["Zr", "2a", 0, 0, 0.4516], ["Ag", "2b", 0, 0.5, 0.7197]], "relaxed_in": "r²SCAN", "before_relaxation": {"source": "a calculated one from the Alexandria database", "space_group": "Imm2", "cell": {"a": 3.411, "b": 4.93, "c": 10.439}, "sites": [["Sc", "2a", 0, 0, 0], ["Sc", "2b", 0, 0.5, 0.2238], ["Zr", "2a", 0, 0, 0.4573], ["Ag", "2b", 0, 0.5, 0.7229]]}}, "notes_on_the_results": {"notes": ["Another structure of this formula, one from Alexandria in space group P4/mmm, lies 71 meV per atom below the crystal. That structure has a formation energy of −0.120 eV per atom and 21.9 Å³ per atom, and is listed with 4 atoms in its primitive cell. On its own mesh of k-points, that structure's gap is zero in r²SCAN.", "No lower state came from starting with parallel or opposed spins."]}, "run_times": {"relaxation_and_ground_state": ["The learned potential PET-MAD, first guess at the structure, which DFT may not use (4 atoms): 12 s on 4 vCPUs (AMD EPYC).", "r²SCAN single point, 9 runs: from 5 s (4 atoms, 432 k-points, light settings) to 16 s (8 atoms, 180 k-points, spin-polarised, light settings) on 4 vCPUs, summing to 86 s.", "r²SCAN single point, 3 runs (8 atoms, spin-polarised, light settings): from 10 s to 15 s (both of those: 240 k-points) on 16 vCPUs (AMD EPYC), summing to 36 s.", "r²SCAN relaxation (4 atoms, 432 k-points, 6 steps): 15 s on 4 vCPUs (AMD EPYC).", "r²SCAN relaxation (4 atoms, 2,560 k-points, 5 steps): 23 s on 16 vCPUs (Intel Xeon).", "r²SCAN single point with band energies (4 atoms, 480 k-points, bands at 408 k-points): 13 s on 4 vCPUs (AMD EPYC).", "Together these used 24 vCPU-minutes."]}}